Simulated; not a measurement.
{"formula": "Nb3Mo2Rh", "space_group": "P4/mmm", "property": "orbital make-up of the electronic states", "method": {"name": "r²SCAN, with Löwdin's projections of the states", "program": "our DFT code", "known_error": "In our tests on 61 crystals, our DFT code and VASP agreed within 0.05 eV on a centre and 1 point on a share nine times in ten, but another choice of orbitals often changes a share by 10 to 60% of itself, and typically moves a centre by 0.1 eV, or by 0.3 for an early metal's d and 0.7 for a metal's p."}, "notes": ["Our DFT code projects the states on free atoms' orbitals, made orthogonal by Löwdin's method, and our own script averages over energy, so counts and shares are approximate.", "A shell's centre is the mean energy of the middle 80% of its filled states, over all its element's atoms, and its marks are the means around their 10% and 90% points. Its count includes its share of the bonds, so a formally empty shell has one too.", "Energies are from the Fermi level, and states are counted down to −12 eV, or −17 for Nb 4d and Mo 4d. A shell may have gaps between its marks, so its centre is a mean and needn't be a level. Weight in a distant band can pull a mark far out, and the centre too.", "Densities of states are of both spins, and are converged to about 5%, except beside narrow peaks and in dips. Those at the Fermi level are averaged over about 0.1 eV, so beside a steep edge they take in its tail.", "The rest of the states lies in shells that aren't named, such as most elements' outer s, or in no orbital, as between the atoms. Most metals' empty p shells aren't projected on, so their neighbours' counts and shares take in part of that weight."], "caution": "The crystal's structure or ground state is in some doubt; see the notes after the results.", "structure": {"cell": {"a": 3.221, "c": 9.529}, "sites": [["Nb", "1a", 0, 0, 0], ["Nb", "2g", 0, 0, 0.3303], ["Mo", "2h", 0.5, 0.5, 0.1713], ["Rh", "1d", 0.5, 0.5, 0.5]], "relaxed_in": "r²SCAN", "starting_structure": "a calculated one from the Alexandria database"}, "values": {"filled_shells": {"Nb 4d": {"electrons_per_atom": 4.1, "centre_eV": -2.53, "lower_mark_eV": -4.4, "upper_mark_eV": -0.7}, "Mo 4d": {"electrons_per_atom": 5.3, "centre_eV": -2.18, "lower_mark_eV": -4.0, "upper_mark_eV": -0.6}, "Rh 4d": {"electrons_per_atom": 8.2, "centre_eV": -3.3, "lower_mark_eV": -4.7, "upper_mark_eV": -1.2}}, "states_at_the_fermi_level_per_eV_per_atom": 0.56, "mean_states_per_eV_per_atom_in_ranges_from_the_fermi_level": {"−1.5 to 0 eV": 0.97, "−0.3 to 0 eV": 0.79, "0 to 0.3 eV": 0.49, "0 to 1.5 eV": 0.79}, "shares_at_the_fermi_level_percent": {"Nb 4d": 38, "Mo 4d": 33, "Rh 4d": 15, "the rest": 14}, "states_at_the_fermi_level_per_eV_per_atom_of_its_element": {"Nb 4d": 0.43, "Mo 4d": 0.56, "Rh 4d": 0.51}}, "ground_state": {"method": "r²SCAN", "program": "our DFT code", "energy_above_hull_meV_per_atom": 23, "magnetic_order": "none"}, "notes_on_the_results": {"notes": ["Within 1.5 eV of the Fermi level the density of states, per eV and atom and averaged over about 0.1 eV, is highest (1.43) at the lower end of that range. Within 1.5 eV of the Fermi level it is lowest (0.49) at +0.10 eV.", "The remaining notes are on the crystal's structure and ground state.", "Another structure of this formula, one built by analogy with a form of Nb₃Mo₂Ru, in space group Cmmm, lies 12 meV per atom below the crystal."]}, "run_times": {"this_property": ["Our DFT code, r²SCAN single point with density of states (6 atoms, 484 k-points, 2,800-point k-mesh for the density of states): 26 s on 4 vCPUs (AMD EPYC)."]}}